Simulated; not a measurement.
{"formula": "TaTe4", "space_group": "P4/mcc", "property": "electric field gradients and quadrupole couplings", "method": {"name": "r²SCAN+rVV10", "program": "dft", "known_error": "In our tests on 74 crystals, 83 quadrupole couplings of various elements lay typically 10% from the measured ones, and within 25% four times in five, though small ones can be far off."}, "notes": ["The gradients are for atoms at rest. Vzz is the tensor's principal value of largest size. A coupling is the size of eQVzz/h, for the isotope's tabulated quadrupole moment Q (Stone, IAEA, INDC(NDS)-0833, 2021).", "Spin–orbit coupling is left out, which can move the gradients at and beside Ta and Te. In our tests it moved some heavy elements' by next to nothing, and Bi's in Bi₂Se₃ by over half.", "The remaining notes are on the crystal's structure and ground state.", "A real form can lie above another if it is made at high pressure or temperature. DFT can also misrank two forms, as r²SCAN puts rutile above anatase, and hcp Co above bcc."], "caution": "Some of these results are doubtful; see the notes after them.", "values": {"sites": {"Ta": {"Vzz_1e21_V_per_m2": -1.65, "asymmetry": 0.0, "Vzz_axis": "along c", "isotope": "181Ta", "quadrupole_coupling_size_MHz": 126, "highest_NQR_line_MHz": 27.0}, "Te": {"Vzz_1e21_V_per_m2": 43.4, "asymmetry": 0.28}}}, "structure": {"cell": {"a": 6.55, "c": 6.86}, "sites": [["Ta", "2a", 0, 0, 0.25], ["Te", "8m", 0.142, 0.3243, 0]], "relaxed_in": "r²SCAN+rVV10", "starting_structure": "a calculated one from the Materials Project"}, "ground_state": {"method": "r²SCAN+rVV10", "program": "dft", "energy_above_hull_meV_per_atom": 17, "magnetic_order": "none"}, "notes_on_the_results": {"notes": ["By Löwdin's projections, Ta's d orbitals hold 4.13 electrons, and dxy + dx²−y² − (dxz + dyz)/2 − dz² is −0.04, with z along the axis of Vzz. These counts move charge from anions to cations, so they compare only between sites with like neighbours, and to about 0.03 electron. A positive imbalance makes Vzz more positive, but uneven p orbitals, which aren't counted, often outweigh it.", "At Te, a coarser mesh of k-points may change the gradient by up to a quarter, or by 0.04 × 10²¹ V/m² where it is small.", "The remaining notes are on the crystal's structure and ground state.", "The crystal lies 17 meV per atom above another structure of this formula, one from the Materials Project in space group P4/ncc."]}, "run_times": {"this_property": ["r²SCAN+rVV10 single point with electric field gradients, 2 runs (10 atoms): 24 s (1,296 k-points) and 37 s (640 k-points) on 16 vCPUs (Intel Xeon).", "r²SCAN+rVV10 single point (10 atoms, 320 k-points): 36 s on 4 vCPUs (AMD EPYC).", "Together these used 19 vCPU-minutes."]}}